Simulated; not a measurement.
{"reaction": "ZnCl(NHtBu) → ZnCl(NH2) + Me2C=CH2", "what": "Loss of an alkene from NHtBu in (tert-butylamido)chlorozinc, in the gas", "ligands": {"NHtBu": "tert-butylamido", "NH2": "amido"}, "about": "Each species is calculated as one uncharged molecule in vacuum, in its lowest form found, whatever its form in a real solid, liquid or vapour. Molecules are chosen to fill series, and some have never been made.", "series": ["Loss of an alkene from X in ZnClX, in the gas", "Loss of an alkene from NHtBu in Zn(NHtBu)Z, in the gas"], "method": {"program": "The DFT code, in Gaussian basis sets, with all electrons and scalar relativity (X2C).", "structures": "Shapes, conformers and spins were searched with the learned potential OrbMol-v2. The lowest few of each spin were then relaxed in PBE0-D3(BJ), which also gave the harmonic vibrations. That used x2c-TZVPPall on C and H, and the energies' basis on other atoms.", "energies": "Single points on those structures, each with a search for lower electronic states, in x2c-TZVPPall (quadruple zeta from K on) with added diffuse functions, and with no counterpoise correction. Open shells are unrestricted, and so is a singlet where that lowers it. Each species has the spin that is lowest in ωB97M-V, which is the main method. ωB97M(2) is a double hybrid.", "CCSD(T)": "On restricted Hartree–Fock orbitals, in x2c-TZVPPall, plus MP2's change on going to x2c-QZVPPall with added diffuse functions. Hf to Hg instead have cc-pwCVTZ-PP and cc-pwCVQZ-PP, with core potentials. The valence is correlated, with any shells just under it, and the rest is frozen. It isn't extrapolated to a complete basis.", "thermal_terms": "An ideal gas at 1 bar, of rigid rotors with PBE0-D3(BJ)'s unscaled harmonic vibrations. The entropy of modes under about 100 cm⁻¹ is damped by Grimme's formula. Only one conformer counts, so entropies and free energies of floppy molecules are rough. All the methods share these terms, and the spin–orbit shift.", "charges_and_bond_orders": "Intrinsic charges and spin populations come from the DFT code's own form of intrinsic atomic orbitals, and bond orders are Wiberg–Mayer indices in similar orbitals.", "spin_orbit_coupling": "Only degenerate radicals' first-order lowering is counted, from their PBE0 orbitals, or for a free atom from the DFT code's built-in PBE atom."}, "check_against_measurements": "This kind of step is unchecked, as the check had no such case. On 16 measured enthalpies of reductive elimination (of H2, CH4, SiH4 or a halogen, mostly from groups 13 and 14), ωB97M-V is off by a mean of 11 kJ/mol (3.7%), and passes the marks that were set beforehand.", "check_of_the_search": "Of 139 random reactions that were searched again, with 2.5 times the effort and other random starts, 0 of 263 species and 2 of 32 saddles came out over 4 kJ/mol lower. The largest fall in a barrier was 41 kJ/mol (13%). The reaction enthalpies moved by a mean of 0.1 kJ/mol (0.04%). That leaves out 1 whose repeat hadn't ended.", "products_less_reactants": {"enthalpy_at_298_K_kJ_per_mol": {"ωB97M-V": 61.5, "PBE0-D3(BJ)": 68.1, "r²SCAN-D4": 63.1, "ωB97M(2)": 67.7, "CCSD(T)": 69.9}, "agreement": "The 5 values agree on its sign. They span 8 kJ/mol, or 14% of ωB97M-V's.", "its_parts_kJ_per_mol": {"ωB97M-V electronic energy": 71.1, "spin–orbit shift": 0.0, "PBE0-D3(BJ) zero-point energy": -12.6, "heating to 298 K": 3.0}, "PBE0-D3(BJ)_entropy_at_298_K_J_per_mol_K": 171, "ωB97M-V_Gibbs_energy_at_1_bar_kJ_per_mol": {"298 K": 10, "500 K": -26, "700 K": -62}, "D3(BJ)_dispersion's_part_of_PBE0's_value_kJ_per_mol": 14.0}, "barrier": {"path": "One step, in the reactant's spin, in which a hydrogen moves from the alkyl group's second carbon to the ligand's donor atom, whose bond to that group breaks. No other mechanism was searched, and one may be faster.", "search": "It's the lowest found in 24 tries with the learned potential OrbMol-v2, refined in PBE0-D3(BJ). Only the potential's own saddle, which lies close by, was followed downhill to both sides.", "check_against_measurements": "This kind of step is unchecked, as the check had no such case. A check on 9 measured activation energies (of β-hydride elimination from alkyls of B, Al and Ga, and of the decay of SiH4, Si2H6 and GeH4) missed its marks, as only 5 gave a saddle in PBE0. With ωB97M-V added for such saddles, 9 of the same cases give one, and ωB97M-V is off by a mean of 10 kJ/mol (6.3%), and most on Si2H6, whose saddle lies under its products. Its changes between like molecules are 83% off, and too few are clear for a verdict.", "from_the_separate_reactants_to_the_saddle_without_tunnelling": {"enthalpy_at_298_K_kJ_per_mol": {"ωB97M-V": 279.8, "PBE0-D3(BJ)": 262.7, "r²SCAN-D4": 254.5, "ωB97M(2)": 282.1, "CCSD(T)": 278.3}, "agreement": "The 5 values agree on its sign. They span 28 kJ/mol, or 10% of ωB97M-V's.", "its_parts_kJ_per_mol": {"ωB97M-V electronic energy": 296.3, "spin–orbit shift": 0.0, "PBE0-D3(BJ) zero-point energy": -16.2, "heating to 298 K": -0.2}, "PBE0-D3(BJ)_entropy_at_298_K_J_per_mol_K": -2, "ωB97M-V_Gibbs_energy_at_1_bar_kJ_per_mol": {"298 K": 280, "500 K": 281, "700 K": 282}, "D3(BJ)_dispersion's_part_of_PBE0's_value_kJ_per_mol": -1.2}, "saddle_in_PBE0-D3(BJ)": {"imaginary_wavenumber_cm⁻¹": 1124, "breaking": [{"bond": "C–H", "length_Å": 1.705, "order": 0.28}, {"bond": "N–C", "length_Å": 1.601, "order": 0.8}], "forming": [{"bond": "N–H", "length_Å": 1.136, "order": 0.58}], "moving_hydrogen's_intrinsic_charge_e": 0.29, "centre's_intrinsic_charge_e": 1.25, "atoms_Å": "Zn 0.000 0.000 0.000; Cl -0.244 2.057 0.221; C 2.057 -3.385 0.592; C 0.963 -2.606 1.220; C 1.450 -1.558 2.203; C -0.225 -3.383 1.756; N 0.493 -1.810 -0.087; H 1.462 -2.226 -0.509; H 1.824 -4.423 0.367; H 3.047 -3.247 1.016; H 0.655 -0.872 2.520; H 2.270 -0.978 1.773; H 1.833 -2.047 3.099; H -0.556 -4.128 1.028; H 0.077 -3.919 2.657; H -1.074 -2.744 2.013; H -0.221 -2.377 -0.545"}}, "rates": {"method": "Transition-state theory for this one path, with no tunnelling or recrossing. It's capped where the step or its reverse would outrun the collisions of hard spheres 5 Å across. It's the forward rate alone, in the high-pressure limit, so a small molecule at a reactor's pressure can be far slower, and a surface far faster. The rates aren't checked against measurements, and an error of 10 kJ/mol changes one 8-fold at 300 °C. The methods share their entropies, whose error can be tenfold too, and isn't in the spread.", "200 °C": {"log10_of_the_rate_per_s": {"ωB97M-V": -18.0, "PBE0-D3(BJ)": -16.1, "r²SCAN-D4": -15.2, "ωB97M(2)": -18.3, "CCSD(T)": -17.9}, "spread_across_methods_in_powers_of_ten": 3.1, "in_ωB97M-V": {"set_by": "the saddle", "ΔH_kJ_per_mol": 280, "log10_of_the_prefactor_of_exp(−ΔH/RT)_per_s": 12.9}}, "300 °C": {"log10_of_the_rate_per_s": {"ωB97M-V": -12.6, "PBE0-D3(BJ)": -11.0, "r²SCAN-D4": -10.2, "ωB97M(2)": -12.8, "CCSD(T)": -12.4}, "spread_across_methods_in_powers_of_ten": 2.5, "in_ωB97M-V": {"set_by": "the saddle", "ΔH_kJ_per_mol": 280, "log10_of_the_prefactor_of_exp(−ΔH/RT)_per_s": 13.0}}, "400 °C": {"log10_of_the_rate_per_s": {"ωB97M-V": -8.7, "PBE0-D3(BJ)": -7.4, "r²SCAN-D4": -6.7, "ωB97M(2)": -8.9, "CCSD(T)": -8.6}, "spread_across_methods_in_powers_of_ten": 2.1, "in_ωB97M-V": {"set_by": "the saddle", "ΔH_kJ_per_mol": 280, "log10_of_the_prefactor_of_exp(−ΔH/RT)_per_s": 13.0}}}, "species": [{"species": "ZnCl(NHtBu)", "name": "(tert-butylamido)chlorozinc", "formula": "C4H10ClNZn", "spin": "singlet", "starts_relaxed": {"by the learned potential": 32, "by DFT, until clearly higher": 1}, "in_PBE0-D3(BJ)": {"bonds_to_the_centre": [{"ligand": "Cl", "count": 1, "distances_Å": {"Zn–Cl": 2.076}, "bond_order": 0.48, "relaxed_force_constant_N_per_m": 257, "ligand's_intrinsic_charge_e": -0.69}, {"ligand": "NHtBu", "count": 1, "distances_Å": {"Zn–N": 1.796}, "bond_order": 0.58, "relaxed_force_constant_N_per_m": 300, "ligand's_intrinsic_charge_e": -0.64}], "angles_degrees": {"Cl–Zn–N": [176]}, "centre's_charge_e": {"intrinsic": 1.33, "Bader": 1.08}, "dipole_moment_D": 2.66, "highest_filled_level_eV": -6.59, "orbital_gap_eV": 5.75, "zero_point_energy_kJ_per_mol": 364.2, "entropy_at_298_K_J_per_mol_K": 413, "strongest_harmonic_infrared_bands_[cm⁻¹,km/mol]": [[496, 34], [1256, 104], [3017, 34], [3116, 83], [3133, 53]], "atoms_Å": "Zn 0.000 0.000 0.000; Cl -0.617 1.983 0.010; C 2.163 -3.390 0.724; C 1.041 -2.429 1.114; C 1.557 -1.444 2.153; C -0.128 -3.222 1.699; N 0.639 -1.678 -0.069; H 2.500 -3.976 1.581; H 1.818 -4.087 -0.044; H 3.012 -2.836 0.321; H 0.762 -0.756 2.469; H 2.386 -0.858 1.750; H 1.906 -1.960 3.048; H -0.528 -3.916 0.956; H 0.178 -3.804 2.572; H -0.934 -2.548 1.998; H 0.288 -2.282 -0.797"}}, {"species": "ZnCl(NH2)", "name": "amidochlorozinc", "formula": "H2ClNZn", "spin": "singlet", "starts_relaxed": {"by the learned potential": 24, "by DFT, until clearly higher": 3}, "in_PBE0-D3(BJ)": {"bonds_to_the_centre": [{"ligand": "Cl", "count": 1, "distances_Å": {"Zn–Cl": 2.074}, "bond_order": 0.48, "relaxed_force_constant_N_per_m": 261, "ligand's_intrinsic_charge_e": -0.69}, {"ligand": "NH2", "count": 1, "distances_Å": {"Zn–N": 1.801}, "bond_order": 0.59, "relaxed_force_constant_N_per_m": 307, "ligand's_intrinsic_charge_e": -0.64}], "angles_degrees": {"Cl–Zn–N": [176]}, "centre's_charge_e": {"intrinsic": 1.33, "Bader": 1.08}, "dipole_moment_D": 2.26, "highest_filled_level_eV": -7.48, "orbital_gap_eV": 6.38, "zero_point_energy_kJ_per_mol": 68.4, "entropy_at_298_K_J_per_mol_K": 295, "strongest_harmonic_infrared_bands_[cm⁻¹,km/mol]": [[412, 12], [476, 132], [701, 53], [788, 19], [3654, 18]], "atoms_Å": "Zn 0.000 0.000 0.000; Cl -1.628 1.270 -0.195; N 1.467 -1.044 0.054; H 1.306 -2.033 -0.071; H 2.058 -0.929 0.866"}}, {"species": "Me2C=CH2", "name": "isobutene", "formula": "C4H8", "smiles": "C=C(C)C", "spin": "singlet"}], "run_times": ["search over shapes, conformers and spins, with the learned potential OrbMol-v2, 3 runs (5 to 17 atoms): 16 to 61 s each on 4 vCPUs (AMD EPYC, Intel Xeon).", "PBE0-D3(BJ) relaxations and vibrations, in the DFT code (17 atoms): 142 s on 8 vCPUs (AMD EPYC).", "single points in four functionals, with PBE0's charges and bond orders, in the DFT code, 2 runs (17 atoms): 120 to 150 s each on 8 vCPUs (AMD EPYC).", "PBE0-D3(BJ) relaxations and vibrations, in the DFT code, 2 runs (5 to 12 atoms): 16 to 71 s each on 4 vCPUs (AMD EPYC).", "single points in four functionals, with PBE0's charges and bond orders, in the DFT code, 2 runs (5 to 12 atoms): 36 to 53 s each on 4 vCPUs (AMD EPYC).", "CCSD(T) in a triple-zeta basis, and MP2 in a quadruple-zeta one, in the DFT code, 2 runs (17 atoms): 358 to 459 s each on 16 vCPUs (AMD EPYC).", "CCSD(T) in a triple-zeta basis, and MP2 in a quadruple-zeta one, in the DFT code, 2 runs (5 to 12 atoms): 13 to 16 s each on 8 vCPUs (AMD EPYC).", "search for the saddle point, with the learned potential OrbMol-v2 (17 atoms): 345 s on 4 vCPUs (AMD EPYC).", "PBE0-D3(BJ) saddle search and vibrations, in the DFT code (17 atoms): 132 s on 8 vCPUs (AMD EPYC)."]}